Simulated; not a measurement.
{"formula": "AuSn3As", "space_group": "C2/m", "property": "plasma frequency and Fermi velocity", "method": {"name": "r²SCAN+rVV10", "program": "The DFT code and BoltzTraP2 26.3.1", "known_error": "In our tests on 28 metals, its plasma frequencies missed the measured ones by 13% in the median and were mostly too high, most of all in the magnets Fe and FeSn, at 1.7 and 2.6 times the measured."}, "notes": ["BoltzTraP2 interpolated the bands from 1564 irreducible k-points. The sums over the Fermi surface are at 300 K, without spin–orbit coupling. The plasma frequency is Drude's, unscreened. All electrons are taken to have one mean free path λ, which isn't calculated. Correlations that make electrons heavier are left out."], "values": {"plasma_frequency_eV": 3.97, "rms_fermi_velocity_1e5_m_per_s": 6.75, "resistivity_times_mean_free_path_1e-16_ohm_m2": 22.9, "lowest_plasma_frequency_eV": 2.69, "highest_plasma_frequency_eV": 4.77, "resistivity_times_mean_free_path_along_best_axis_1e-16_ohm_m2": 17.7, "resistivity_times_mean_free_path_along_worst_axis_1e-16_ohm_m2": 41.7}, "structure": {"cell": {"a": 17.735, "b": 4.035, "c": 8.647, "beta": 116.48}, "sites": [["Au", "4i", 0.135, 0, 0.3323], ["Sn", "4i", 0.0205, 0, 0.6801], ["Sn", "4i", 0.3034, 0, 0.4195], ["Sn", "4i", 0.4088, 0, 0.9005], ["As", "4i", 0.3702, 0, 0.1772]], "relaxed_in": "r²SCAN+rVV10", "starting_structure": "a calculated one from the Alexandria database"}, "ground_state": {"method": "r²SCAN+rVV10", "program": "dft", "energy_above_hull_meV_per_atom": 66, "magnetic_order": "none"}, "notes_on_the_results": {"notes": ["The plasma frequency is 4.77 eV at 19° from c, 4.14 along b and 2.69 at 19° from the normal to the bc plane, with a root mean square of 3.97. On their own k-mesh, these sums have 0.37 states per eV and atom at the Fermi level.", "The resistivity times λ is 17.7 × 10⁻¹⁶ Ω m² at 21° from c, 19.7 along b and 41.7 at 18° from [101], with a harmonic mean of 22.9."]}, "run_times": {"this_property": ["r²SCAN+rVV10 single point with band energies, 7 runs (10 atoms, 200 k-points): from 12 s (bands at 85 k-points) to 60 s (bands at 1,564 k-points) on 16 vCPUs, summing to 3.1 min.", "BoltzTraP2, band interpolation and Boltzmann transport, 4 runs (10 atoms, 5 bands): from 4 s (85 irreducible k-points) to 12 s (1,564 irreducible k-points) on 4 vCPUs (Intel Xeon), summing to 25 s.", "Together these used 51 vCPU-minutes."]}}